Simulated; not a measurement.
{"formula": "SrAg2O3", "space_group": "Pmmn", "property": "band gap", "method": {"name": "HSE06, without phonons or spin–orbit coupling", "program": "dft", "known_error": "In our tests HSE06 closed several narrow gaps, of up to 0.3 eV, and an optical one of 0.75 eV. A zero can also be false where the real crystal has a lower symmetry."}, "notes": ["The calculation keeps the crystal's symmetry, so it could miss a gap that needs orbitals or charges to order, or atoms to pair."], "caution": "The crystal's structure or ground state is in some doubt; see the notes after the results.", "values": {"band_gap_eV": 0.0}, "structure": {"origin_choice": 2, "cell": {"a": 4.491, "b": 10.794, "c": 3.802}, "sites": [["Ag", "4e", 0.25, 0.584, 0.1433], ["Sr", "2a", 0.25, 0.25, 0.3601], ["O", "2b", 0.25, 0.75, 0.4099], ["O", "4e", 0.25, 0.0866, 0.8769]], "relaxed_in": "r²SCAN", "starting_structure": "a calculated one from the Alexandria database"}, "ground_state": {"method": "r²SCAN", "program": "dft", "energy_above_hull_meV_per_atom": 73, "band_gap_eV": 0.0, "magnetic_order": "none"}, "notes_on_the_results": {"notes": ["The remaining notes are on the crystal's structure and ground state.", "Learned potentials relaxed some other structures of this formula and put them higher, and DFT didn't calculate them, so one may still be lower.", "By the formula's charges, there are holes on its Ag or its anions, which r²SCAN may spread too far. So the real crystal may have moments or a gap, as most other salts with such holes do in our calculations."]}, "run_times": {"this_property": ["HSE06 single point with band energies (12 atoms, 108 k-points, bands at 12 k-points): 25 s on 16 vCPUs (AMD EPYC).", "HSE06 single point (12 atoms, 108 k-points): 21 s on 16 vCPUs (AMD EPYC).", "Together these used 12 vCPU-minutes."]}}